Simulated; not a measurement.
{"formula": "ScInSnF6", "space_group": "P3m1", "property": "dielectric response", "method": {"name": "r²SCAN perturbation theory for the field, and r²SCAN+rVV10 finite displacements for the vibrations, at 0 K", "program": "dft"}, "notes": ["The indices and the reflectance, at normal incidence, hold well below the gap and above the vibrations, and the polarisability is by Clausius and Mossotti's relation. A single permittivity is a mean over directions, and the single index and the reflectance follow from the mean electronic permittivity. The principal indices are listed lowest first, and the birefringence is their spread.", "Tensors have x along a and y in the plane of a and b, and a Born tensor is that of the atom at its site's listed position, with a row for each direction of the field. An element's sites are numbered in the structure's order.", "The listed frequencies are harmonic, at Γ and transverse, with each degenerate set given once. Stability away from Γ wasn't calculated.", "The values leave out spin–orbit coupling.", "The remaining notes are on the crystal's structure and ground state.", "The gap of a halide in r²SCAN+rVV10 is typically 25 to 35% too narrow, by our tests.", "With spin–orbit coupling a gap in r²SCAN+rVV10 is usually too narrow, so it needn't be nearer the real one than the gap without."], "caution": "Some of these results are doubtful; see the notes after them.", "values": {"static_permittivity": null, "electronic_permittivity": 3.11, "ionic_permittivity": null, "refractive_index": 1.76, "principal_refractive_indices": [1.7, 1.795, 1.795], "birefringence": 0.095, "reflectance_below_the_gap": 0.076, "electronic_polarisability_Å3_per_formula_unit": 14.7, "static_permittivity_tensor": null, "electronic_permittivity_tensor": [[3.22, 0, 0], [0, 3.22, 0], [0, 0, 2.89]], "born_charges_e": [{"site": "Sc", "mean": 3.9, "tensor": [[4.4, 0, 0], [0, 4.4, 0], [0, 0, 2.9]]}, {"site": "In", "mean": 1.92, "tensor": [[1.8, 0, 0], [0, 1.8, 0], [0, 0, 2.16]]}, {"site": "Sn", "mean": 2.89, "tensor": [[3.05, 0, 0], [0, 3.05, 0], [0, 0, 2.57]]}, {"site": "F1", "mean": -1.48, "tensor": [[-1.75, 0.33, 0.85], [0.33, -1.37, -0.49], [0.62, -0.36, -1.33]]}, {"site": "F2", "mean": -1.42, "tensor": [[-1.75, 0.39, -0.29], [0.39, -1.3, 0.17], [-0.12, 0.07, -1.21]]}], "infrared_active_frequencies_cm-1": [39, 79, 85, 113, 133, 192, 207, 245, 305, 344, 369, 407, 456, 518], "permittivity_that_each_adds": null, "other_optical_frequencies_cm-1": [29, 171], "highest_polar_longitudinal_frequency_cm-1": 568}, "structure": {"cell": {"a": 5.982, "c": 4.807}, "sites": [["Sc", "1a", 0, 0, 0], ["In", "1b", "1/3", "2/3", 0.4443], ["Sn", "1c", "2/3", "1/3", 0.9313], ["F", "3d", 0.1602, 0.8398, 0.7777], ["F", "3d", 0.8257, 0.1743, 0.2154]], "relaxed_in": "r²SCAN+rVV10", "starting_structure": "a calculated one from the Alexandria database"}, "ground_state": {"method": "r²SCAN+rVV10", "program": "dft", "energy_above_hull_meV_per_atom": 104, "magnetic_order": "none"}, "notes_on_the_results": {"notes": ["The static permittivity is too unsure to count as a result. It rests on a polar vibration so soft, at 39 cm⁻¹, that a small error in the forces would change it by more than a fifth. As calculated, the static permittivity would be 34.7 in the plane of a and b and 7.37 along c, with a mean of 25.6. The polar vibrations' mean frequency, weighted by what each adds and taken over inverse squares, is only roughly 47 cm⁻¹.", "The lowest optical vibration's kinetic energy is 100% F, and the highest one's 91% F.", "The lowest vibration at Γ, at 29 cm⁻¹, is too near zero to tell whether the crystal would distort.", "The remaining notes are on the crystal's structure and ground state.", "The crystal's relaxation began in space group P3 with 9 atoms in the primitive cell, and ended within 0.03 Å of the higher symmetry of space group P3m1."], "on_the_method": {"known_error": "In our tests against measurements, in r²SCAN, electronic permittivities under 5, in transition metals' compounds, were typically 10% off (4 crystals)."}}, "run_times": {"this_property": ["r²SCAN+rVV10 finite-difference Γ-point phonons with their ground state (9 atoms, 80 k-points): 71 s on 16 vCPUs (Intel Xeon).", "r²SCAN DFPT permittivity and Born charges with their ground state (9 atoms, 80 k-points, further k-points of its own for the field's response): 15 s on 16 vCPUs (Intel Xeon).", "Together these used 23 vCPU-minutes."]}}